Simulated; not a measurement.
{"formula": "TeF4", "space_group": "P2_12_12_1", "property": "surface energy and band edges", "of": {"face": "(1 0 2)", "termination": "F, with 2 F at 0.27 Å, F at 0.57 Å and Te2F3 at 1.12 Å beneath it as cut"}, "method": {"name": "r²SCAN+rVV10 on a slab, with HSE06 for the band edges that are marked so", "program": "dft", "known_error": "In our tests on ten faces, ionisation energies were on average 0.4 eV off in HSE06 and 0.8 in r²SCAN, and up to 1.1 and 1.7 too low (MgO), and seven faces' affinities 0.3 and 0.4 eV off on average, and up to 0.9 and 1.2; the surface energy is untested."}, "notes": ["The band edges are the crystal's own, and leave out the face's states in the gap.", "Layers, chains or molecules can stay where the learned potential left them, with forces under the limit, so the outer atoms' moves are unsure.", "The cut breaks 2.3 Te–F (2.09 Å) bonds per nm², for the two new faces together.", "The slab is bare and stoichiometric. A learned potential (PET-OMat) chose its cut and starting positions, from which r²SCAN+rVV10 relaxed it, with its middle held. A reconstruction may have been missed.", "The remaining notes are on the crystal's structure and ground state.", "The gap of a halide in r²SCAN+rVV10 is typically 25 to 35% too narrow, by our tests.", "With spin–orbit coupling a gap in r²SCAN+rVV10 is usually too narrow, so it needn't be nearer the real one than the gap without."], "caution": "The crystal's structure or ground state is in some doubt; see the notes after the results.", "values": {"surface_energy_J_per_m2": 0.29, "ionisation_energy_eV": 8.45, "electron_affinity_eV": 3.48, "ionisation_energy_hse06_eV": 9.06, "electron_affinity_hse06_eV": 3.18, "gap_at_face_eV": 4.83, "filled_surface_states_above_valence_top_eV": 0.14, "tensile_surface_stress_averaged_over_directions_N_per_m": 0.0, "outer_atoms_move_out_from_slab_middle_A": {"F": -0.07}}, "structure": {"cell": {"a": 4.894, "b": 6.444, "c": 8.974}, "sites": [["Te", "4a", 0.1484, -0.0064, 0.3707], ["F", "4a", 0.1214, 0.678, 0.252], ["F", "4a", 0.0099, 0.1161, 0.9391], ["F", "4a", 0.1641, 0.974, 0.6913], ["F", "4a", 0.2113, 0.745, 0.926]], "relaxed_in": "r²SCAN+rVV10", "starting_structure": "a measured one from the Crystallography Open Database", "slab": {"atoms": 120, "thickness_A": 19.8, "surface_cell": {"a": 6.44, "b": 13.28, "gamma": 90.0}}}, "ground_state": {"method": "r²SCAN+rVV10", "program": "dft", "energy_above_hull_meV_per_atom": 0, "magnetic_order": "none"}, "notes_on_the_results": {"notes": ["The values leave out spin–orbit coupling, which takes the crystal's gap from 4.96 to 4.80 eV, and can move both band edges.", "Another cut of this face gives 0.25 J/m², as the mean of its two sides.", "The remaining notes are on the crystal's structure and ground state.", "Its volume ends 12% smaller and its cell's a ends 9% shorter than in the measured structure from which it began. The calculation leaves out thermal and zero-point expansion."]}, "run_times": {"this_property": ["The learned potential PET-OMat, first guess at the structure, which DFT may not use (20 atoms): 20 s on 4 vCPUs (AMD EPYC).", "The learned potential PET-OMat, screening and relaxations of candidate slabs, 3 runs (at most 128 atoms): from 3.0 min (1 face) to 8.7 min (14 faces) on 16 vCPUs, summing to 15 min.", "r²SCAN+rVV10 single point, 16 runs (cell with vacuum): from 16 s (60 atoms, 4 k-points) to 93 s (120 atoms, 8 k-points) on 16 vCPUs (AMD EPYC), summing to 14 min.", "r²SCAN+rVV10 single point, 3 runs (20 atoms): from 23 s (64 k-points) to 33 s (80 k-points) on 4 vCPUs (AMD EPYC), summing to 84 s.", "r²SCAN+rVV10 relaxation in a fixed cell, 10 runs (cell with vacuum): from 73 s (60 atoms, 6 k-points, 13 steps) to 4.1 min (120 atoms, 6 k-points, 9 steps) on 16 vCPUs (AMD EPYC), summing to 20 min.", "r²SCAN+rVV10 single point with band energies, 5 runs (cell with vacuum): from 2.0 min (100 atoms, 12 k-points, bands at 16 k-points) to 3.7 min (120 atoms, 8 k-points, bands at 14 k-points) on 16 vCPUs (AMD EPYC), summing to 15 min.", "r²SCAN+rVV10 single point with band energies, 2 runs (20 atoms, bands at 1 k-point): 13 s (24 k-points) and 15 s (32 k-points) on 4 vCPUs (AMD EPYC).", "HSE06 single point with band energies (20 atoms, 24 k-points, bands at 3 k-points): 35 s on 16 vCPUs (AMD EPYC).", "HSE06 single point, 3 runs (cell with vacuum): from 13 min to 22 min (both of those: 60 atoms, 4 k-points) on 16 vCPUs (AMD EPYC), summing to 55 min.", "HSE06 single point, 2 runs (80 atoms, 2 k-points, cell with vacuum): 12 to 41 min each on 32 vCPUs (AMD EPYC).", "Together these used 61 vCPU-hours.", "These runs were for 5 cuts of its faces together."]}}